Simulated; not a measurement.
{"formula": "Sc3As2", "space_group": "Pnma", "property": "Raman spectrum", "method": {"name": "harmonic modes at Γ, from force constants by perturbation theory in r²SCAN", "program": "The DFT code, with our own scripts for the modes and their symmetries", "known_error": "In our tests on 8 metals, half of 23 measured Raman lines were met within 2.1%, but three were 13 to 15% off."}, "notes": ["Only a few kinds of bond are examined in naming a mode's motion, so it may also stretch others.", "The lines' areas aren't calculated.", "The k-points can move a metal's low modes far: in our tests a denser mesh raised one by half in one metal, and made a large imaginary one real in another."], "caution": "Some of these results are doubtful; see the notes after them.", "structure": {"cell": {"a": 7.141, "b": 3.878, "c": 14.774}, "sites": [["Sc", "4c", 0.0038, 0.25, 0.1039], ["Sc", "4c", 0.1629, 0.25, 0.7245], ["Sc", "4c", 0.362, 0.25, 0.9309], ["As", "4c", 0.1225, 0.25, 0.2941], ["As", "4c", 0.2539, 0.25, 0.5436]], "relaxed_in": "r²SCAN", "starting_structure": "a calculated one from the Materials Project"}, "values": {"lines_allowed_by_symmetry": 30, "strongest_line_cm-1": null, "strongest_line_percent_of_area": null, "strongest_line_efficiency_1e-9_per_cm_per_sr": null, "total_efficiency_1e-9_per_cm_per_sr": null, "lines": [{"frequency_cm-1": 72, "symmetry": "Ag", "kinetic_energy_and_motion": "As 66%, Sc 34%"}, {"frequency_cm-1": 83, "symmetry": "B1g", "kinetic_energy_and_motion": "As 55%, Sc 45%"}, {"frequency_cm-1": 103, "symmetry": "Ag", "kinetic_energy_and_motion": "As 69%, Sc 31%"}, {"frequency_cm-1": 106, "symmetry": "B2g", "kinetic_energy_and_motion": "As 73%, Sc 27%"}, {"frequency_cm-1": 121, "symmetry": "B3g", "kinetic_energy_and_motion": "As 67%, Sc 33%"}, {"frequency_cm-1": 126, "symmetry": "B1g", "kinetic_energy_and_motion": "As 68%, Sc 32%"}, {"frequency_cm-1": 127, "symmetry": "B2g", "kinetic_energy_and_motion": "As 72%, Sc 28%"}, {"frequency_cm-1": 133, "symmetry": "Ag", "kinetic_energy_and_motion": "As 74%, Sc 26%"}, {"frequency_cm-1": 143, "symmetry": "B2g", "kinetic_energy_and_motion": "As 58%, Sc 42%"}, {"frequency_cm-1": 161, "symmetry": "Ag", "kinetic_energy_and_motion": "As 76%, Sc 24%"}, {"frequency_cm-1": 161, "symmetry": "B3g", "kinetic_energy_and_motion": "As 63%, Sc 37%"}, {"frequency_cm-1": 164, "symmetry": "B2g", "kinetic_energy_and_motion": "As 70%, Sc 30%"}, {"frequency_cm-1": 179, "symmetry": "B2g", "kinetic_energy_and_motion": "Sc 91%"}, {"frequency_cm-1": 181, "symmetry": "Ag", "kinetic_energy_and_motion": "Sc 88%"}, {"frequency_cm-1": 184, "symmetry": "Ag", "kinetic_energy_and_motion": "Sc 87%"}, {"frequency_cm-1": 199, "symmetry": "B3g", "kinetic_energy_and_motion": "Sc 96%"}, {"frequency_cm-1": 201, "symmetry": "B1g", "kinetic_energy_and_motion": "Sc 97%"}, {"frequency_cm-1": 204, "symmetry": "B2g", "kinetic_energy_and_motion": "Sc 68%, As 32%"}, {"frequency_cm-1": 216, "symmetry": "Ag", "kinetic_energy_and_motion": "Sc 76%, As 24%; stretches Sc–As"}, {"frequency_cm-1": 218, "symmetry": "B2g", "kinetic_energy_and_motion": "Sc 73%, As 27%; stretches Sc–As"}, {"frequency_cm-1": 224, "symmetry": "B3g", "kinetic_energy_and_motion": "Sc 66%, As 34%"}, {"frequency_cm-1": 235, "symmetry": "Ag", "kinetic_energy_and_motion": "Sc 69%, As 31%; stretches Sc–As"}, {"frequency_cm-1": 236, "symmetry": "B2g", "kinetic_energy_and_motion": "Sc 77%, As 23%; stretches Sc–As"}, {"frequency_cm-1": 239, "symmetry": "B2g", "kinetic_energy_and_motion": "Sc 76%, As 24%; stretches Sc–As"}, {"frequency_cm-1": 251, "symmetry": "Ag", "kinetic_energy_and_motion": "Sc 82%, As 18%; stretches Sc–As"}, {"frequency_cm-1": 252, "symmetry": "B1g", "kinetic_energy_and_motion": "Sc 62%, As 38%; stretches Sc–As"}, {"frequency_cm-1": 264, "symmetry": "B3g", "kinetic_energy_and_motion": "Sc 68%, As 32%; stretches Sc–As"}, {"frequency_cm-1": 268, "symmetry": "Ag", "kinetic_energy_and_motion": "Sc 82%, As 18%; stretches Sc–As"}, {"frequency_cm-1": 270, "symmetry": "B1g", "kinetic_energy_and_motion": "Sc 64%, As 36%; stretches Sc–As"}, {"frequency_cm-1": 281, "symmetry": "B2g", "kinetic_energy_and_motion": "Sc 89%; stretches Sc–As"}], "optical_modes_by_where_symmetry_allows_them": {"Raman": "10Ag + 5B1g + 10B2g + 5B3g", "infrared": "9B1u + 4B2u + 9B3u", "neither Raman nor infrared": "5Au"}}, "ground_state": {"method": "r²SCAN", "program": "dft", "energy_above_hull_meV_per_atom": 0, "magnetic_order": "none"}, "notes_on_the_results": {"notes": ["In r²SCAN the crystal has no gap, so any laser would be in resonance.", "A separate calculation of its harmonic spectrum, by frozen waves, found no imaginary mode at its own wavevectors.", "The remaining notes are on the crystal's structure and ground state.", "Learned potentials relaxed some other structures of this formula and put them higher, and DFT didn't calculate them, so one may still be lower."]}, "run_times": {"this_property": ["r²SCAN DFPT Γ-point phonons with their ground state (20 atoms, 240 k-points): 49 min on 16 vCPUs (AMD EPYC)."]}}